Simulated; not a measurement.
{"formula": "C7H3KN2O6", "space_group": "C2/c", "property": "lattice thermal conductivity", "of": {"temperature_K": 300}, "method": {"name": "the phonons' Boltzmann equation by relaxation times, with three-phonon and isotope scattering, and wave-like tunnelling between branches, on forces from r²SCAN+rVV10", "program": "The DFT code and phono3py 4.13, with our own scripts for the force constants", "known_error": "In our tests near 300 K, some in PBEsol, crystals that were too anharmonic for this method or had imaginary modes came out at 0.3 to 4 times the measured value."}, "notes": ["Hydrogen's zero-point motion is large, and its effect on the force constants is left out. An element's sites are numbered in the order in which the structure lists them.", "Wavevectors q are in the reciprocal axes of the conventional cell. After ≡ comes the shortest equivalent one.", "The remaining notes are on the crystal's structure and ground state.", "The gap in r²SCAN+rVV10 is typically 20 to 30% too narrow, by our tests."], "caution": "Some of these results are doubtful; see the notes after them.", "structure": {"cell": {"a": 9.814, "b": 17.765, "c": 7.04, "beta": 135.28}, "sites": [["K", "4e", 0, 0.0441, 0.25], ["C", "4e", 0, 0.6258, 0.25], ["C", "4e", 0, 0.7844, 0.25], ["C", "4e", 0, 0.8698, 0.25], ["C", "8f", 0.0584, 0.2549, 0.969], ["C", "8f", 0.061, 0.333, 0.9666], ["O", "8f", 0.0264, 0.0984, 0.9332], ["O", "8f", 0.1292, 0.4427, 0.1962], ["O", "8f", 0.2082, 0.3371, 0.4066], ["N", "8f", 0.137, 0.3739, 0.2058], ["H", "4e", 0, 0.5649, 0.25], ["H", "8f", 0.1038, 0.2246, 0.1397]], "relaxed_in": "r²SCAN+rVV10", "starting_structure": "a measured one from the Crystallography Open Database"}, "values": {"conductivity_W_per_m_K": null}, "ground_state": {"method": "r²SCAN+rVV10", "program": "dft", "energy_above_hull_meV_per_atom": 507, "magnetic_order": "none"}, "notes_on_the_results": {"notes": ["The conductivity isn't settled, since the fitted force constants give imaginary phonons, among them one of 14i cm⁻¹ at the zone-boundary point q = (1, 0, 0) ≡ (0, 1, 0) (in the Brillouin zone of C2/c), moving the atoms mostly along a, with 50% of its kinetic energy on O (33% on O2), 28% on C and 14% on N, so the crystal may be unstable at 0 K in this method, though the error from the fit or the k-points can be as large in a soft mode.", "With the imaginary modes simply left out, phono3py gives 0.90 W/(m K) at 300 K, as a mean over directions, with principal values from 0.37 to 1.3. That is by relaxation times and tunnelling, and without four-phonon scattering. It may be far off, and counts as no value. In our test in DFT, five real crystals with modes of up to 110i cm⁻¹ came out at 0.3 to 1.9 times their measured conductivities.", "Its harmonic spectrum, by frozen waves, leaves it unsettled whether any mode is imaginary. The lowest came out at 13i cm⁻¹ at the zone-boundary point q = (1, 0, 0) ≡ (0, 1, 0).", "The remaining notes are on the crystal's structure and ground state.", "Its volume ends 7% smaller than in the measured structure from which it began."]}, "run_times": {"this_property": ["Drawing of randomly displaced supercells: 8 s on 4 vCPUs (Intel Xeon).", "r²SCAN+rVV10 single point, 74 runs: from 10 s (114 atoms, 6 k-points) to 51 s (190 atoms, 12 k-points) on 16 vCPUs (AMD EPYC), summing to 27 min.", "r²SCAN DFPT permittivity and Born charges with their ground state (38 atoms, 32 k-points, further k-points of its own for the field's response): 44 s on 16 vCPUs (AMD EPYC).", "phono3py, harmonic phonons, after a fit of force constants to given forces (38 atoms, 150 q-points): 12 min on 16 vCPUs (AMD EPYC).", "phono3py, phonon Boltzmann transport by relaxation times with three-phonon scattering, after a fit of force constants to given forces (38 atoms, 150 q-points): 15 min on 16 vCPUs (AMD EPYC).", "Together these used 14 vCPU-hours."]}}